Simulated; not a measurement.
{"formula": "Sr2Pd4ZnIn3", "space_group": "P-4m2", "property": "optical response and colour of a metal", "method": {"name": "r²SCAN", "program": "dft", "known_error": "In our tests on 21 metals, its reflectance near 633 nm missed the measured one by 4 percentage points in the median, but by 19 to 28 in copper, TiN and AuAl₂, and in an earlier test by 38 in VN."}, "notes": ["The spectrum is that of independent particles, without local fields or spin–orbit coupling. The free electrons' damping isn't calculated, but taken as 0.1 eV. The transitions between bands are smeared by 0.1 eV, and their lifetimes, which would smooth peaks and dips, are left out.", "A reflectance is a flat surface's at normal incidence, and the colour is that of its mirror reflection in daylight. They and ε are means over polarisations. The film is free-standing and has that mean ε, and the sunlight is AM1.5G. The sphere is far smaller than the wavelength, and a value for a range is a mean over photon energy.", "The lowest plasmon is taken as the first energy at which ε₁ rises through zero with an ε₂ under 2, or under 5 if that zero is sharp. The strongest peak of energy loss can lie far higher. Over 8 eV ε₁ often grazes zero, so the plasmon can be many eV wide, and another zero could have counted. Its energy hasn't been tested against measurement."], "values": {"unscreened_plasma_energy_of_free_electrons_eV": 4.68, "least_unscreened_plasma_energy_over_polarisations_eV": 3.29, "polarisation_of_plasmon_and_onset": "across c", "lowest_plasmon_eV": 10.54, "interband_onset_eV": null, "reflectance_percent": {"450 nm": 47, "550 nm": 70, "633 nm": 71, "650 nm": 71}, "permittivity_at_633_nm": {"ε1": -12, "ε2": 11}, "interband_ε2": {"0.5 eV": 72, "0.75 eV": 37, "1 eV": 38, "1.25 eV": 26, "1.5 eV": 17, "2 eV": 9.8, "3 eV": 5.8, "5 eV": 4.2}, "plasmonic_quality_−ε1/ε2_at_633_nm": 1.1, "colour_CIELAB": {"L*": 86, "a*": -4, "b*": 18, "C*": 18}, "sunlight_absorbed_by_an_opaque_piece_percent": 30, "daylight_through_a_10_nm_film_percent": 43, "width_of_hyperbolic_range_eV": 0.0, "absorption_of_a_small_sphere_in_water_um2_per_um3": {"400 to 700 nm": 35, "700 to 1350 nm": 4.3}, "mean_interband_ε2_from_800_to_2500_nm": 35}, "structure": {"cell": {"a": 4.737, "c": 10.124}, "sites": [["Sr", "2g", 0, 0.5, 0.2439], ["Pd", "1a", 0, 0, 0], ["Pd", "1b", 0.5, 0.5, 0], ["Pd", "2g", 0, 0.5, 0.6138], ["Zn", "1c", 0.5, 0.5, 0.5], ["In", "1d", 0, 0, 0.5], ["In", "2g", 0, 0.5, 0.8756]], "relaxed_in": "r²SCAN", "starting_structure": "a calculated one from the Alexandria database"}, "ground_state": {"method": "r²SCAN", "program": "dft", "energy_above_hull_meV_per_atom": 54, "magnetic_order": "none"}, "notes_on_the_results": {"notes": ["The free electrons' plasma energy is 4.68 eV (5.2 across c and 3.3 along c). The plasmon is given for light polarised across c, where the crystal conducts best. That polarisation's ε₁ first rises through zero at 4.66 eV, but with an ε₂ of 4.0 that is too damped to count as a plasmon. With such a loss a zero counts only if its width is under a fifth of its energy, and this one's width is more than that energy. The lowest zero that is sharp, or has little loss, is the plasmon at 10.54 eV.", "For light polarised across c, the ε₂ of the transitions between bands is already over 1 at 0.3 eV, the lowest energy that is looked at, so no onset is given. A clear window, in which it stays under 1 just above the plasmon, is looked for only where the plasmon lies under 5 eV.", "The absorption of a small sphere of it in water has no strong, clear peak between 0.5 and 5 eV, but rises to 83 μm² per μm³ by 5 eV. The sphere's plasmon needs ε₁ near −3.5 and a small ε₂.", "From 5.88 eV to 6.22 eV, ε₁ is negative for one polarisation and positive for another, and that is the widest of several such stretches. But to count as hyperbolic it has to be larger in size than ε₂ in both, and no such range is 0.05 eV wide. Within that stretch it comes nearest at 6.03 eV, where ε is 0.12 + 3.3i across c and −0.12 + 3.2i along c."]}, "run_times": {"this_property": ["r²SCAN single point with independent-particle optics (10 atoms, 294 k-points, 147-point k-mesh for the optics, 169 bands, k·p interpolation between the k-points): 2.1 min on 4 vCPUs (AMD EPYC)."]}}